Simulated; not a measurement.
{"reaction": "[Ce(C₃H₂O₄)₂(H₂O)₄]⁻ ⇌ [Ce(C₃H₂O₄)₂(OH)(H₂O)₂]²⁻ + H₂O + H⁺", "what": "Loss of a proton from Ce(III) with 2 × malonate, at a net charge of −1", "ligand": {"name": "malonate", "as_a_neutral_molecule": "C₃H₄O₄", "SMILES_without_its_movable_protons,_and_with_its_donors_numbered": "[O-:1]C(=[O:2])CC([O-:3])=[O:4]"}, "about": "An equilibrium in water at 25 °C and infinite dilution, of the sort that decides what wet etches, cleans and polishes dissolve and keep in solution. A complex here has one central atom, and is given in its lowest form found, with whatever number of bound waters that has. Ions and ligands are crossed to fill series, so many of these species would really precipitate, polymerise or react further, or form too slowly to be seen, and none of that is considered.", "series": ["Loss of a proton from M(III) with 2 × malonate, at a net charge of −1", "Loss of a proton from Ce(III) with 2 × L, at a net charge of −1", "Loss of a proton from Ce(III) with n × malonate, at a net charge of +3 − 2n", "Loss of a proton from Ce(III) with 2 × malonate, at a net charge of q"], "method": {"solvent": "There are two models of the water, both inside a continuum. The fuller one gives each solute 12 explicit outer waters, beyond any that are bound to its centre. The other has no outer waters. The continuum has no hydrogen bonds, and hydrates small or highly charged ions too weakly, so without outer waters a reaction that neutralises charge is often too favourable by many powers of ten.", "structures": "The learned potential OrbMol-v2, with a cheap continuum and corrections from DFT, searched the number of bound waters, the donors, the protons' places, the shape and the conformation. The lowest forms were then relaxed in B3LYP-D4 by PySCF, in C-PCM water with SMD's radii, with def2-SVP on H to F, def2-TZVP on heavier atoms (less the main groups' f functions), and diffuse functions on N, chalcogens and halogens. They were ranked by their free energy in ωB97M-V, the main method, less 8 kJ/mol for each bound water, which is our estimate of its gain from outer waters. The lowest was given outer waters, as were any close second and any likely form with one or two more bound waters, which may last only among outer ones. The lowest of those was then taken, by that method and the potential's vibrations, or by DFT's own where those were in doubt. It's used in every method. The model with no outer waters uses the form from which that cluster was begun, which needn't be its own lowest. Except under its clusters, a species is described below as it is with no outer waters.", "outer_waters": "The learned potential searched about 250 arrangements of the outer waters on that form, and B3LYP-D4 relaxed the whole of the likeliest cluster in which the solute keeps its protons and ligands. Its vibrations are from one-sided differences of DFT's forces, less the potential's estimate of their anharmonic error. A solute X has the chemical potential of X(H₂O)₁₂, less that of (H₂O)₁₂ at a twelfth of the liquid's concentration. One minimum so stands for the liquid's many arrangements. Bound waters may come off as it relaxes, which leaves more than 12 outer ones, and those further ones are subtracted at water's own chemical potential. The solute's conformation isn't searched again among the waters, so it may keep an inner hydrogen bond that they would really open. A free ligand, or an ion with only water's ligands, usually has the mean of two or three independent searches. Any CCSD(T) value with outer waters is ωB97M-V's, plus what CCSD(T) changes in the reaction without them, in which each proton is for this counted as H₃O⁺ less H₂O. There is none if a species has another form among the waters.", "free_energies": "All methods share the terms for nuclear motion: a rigid rotor with B3LYP-D4's unscaled harmonic vibrations, from differences of its forces, with Grimme's free-rotor entropy for modes under about 100 cm⁻¹. Small imaginary wavenumbers, which waters' nearly free turns often give, count as real. The terms include the spin's multiplicity and the symmetry number, which for a complex and its clusters is that of its donors on the nearest ideal polyhedron, halved if it's chiral and its ligand isn't. A linear complex has the whole molecule's, if that is larger. Other forms, conformers and orbital degeneracy aren't counted. Solutes are at 1 mol/L, and water is the pure liquid.", "stand_ins": "So it searched again, with a closed-shell element standing in for the centre, for the forms and outer waters of [Ce(C₃H₂O₄)₂(H₂O)₄]⁻, and for the forms and outer waters of [Ce(C₃H₂O₄)₂(OH)(H₂O)₂]²⁻. DFT relaxed both results with the real element, and the second was taken if it was clearly lower or a new form.", "energies": "Final energies are single points by PySCF, in the def2-TZVPD basis with density fitting, in SMD's continuum of water at 25 °C, with SMD18's radii for Br and I and at least 2 Å for each metal. Elements past Kr have def2's scalar-relativistic core potentials, and there is no other relativity, no spin–orbit coupling and no counterpoise correction. The second continuum is C-PCM, with 1.2 times the van der Waals radii (1.32 Å for H, and at least 2.4 Å for metals) and no surface tensions. The values in a vacuum are on the same structures. There most ions with two or more negative charges don't bind their last electrons, which only the basis holds in. Ce has def2-TZVP, with no diffuse functions. Open shells are unrestricted. Several fillings of the centre's open shell were tried where its levels lie close. ", "water": "With outer waters, a water molecule's chemical potential is the step from (H₂O)₁₂ to (H₂O)₁₃, by the means of about 16 searches of each. Without them, it's that of one molecule in the continuum, at 55.34 mol/L.", "protons": "With outer waters, the proton's chemical potential is calculated, as the step from (H₂O)₁₂ to H⁺(H₂O)₁₂. Without them it isn't calculated: its hydration free energy is −1112.5 kJ/mol, which Tissandier and colleagues derived from measurements (as given by Kelly, Cramer and Truhlar, J. Phys. Chem. B 111, 408).", "properties": "Charges, spins and Wiberg's bond orders are of ωB97M-V's orbitals in SMD, in intrinsic atomic orbitals that are built on the free atoms' Hartree–Fock orbitals. The frontier levels are that calculation's too, where the lowest empty one is often a diffuse state, and the dipole is about the centre of mass.", "tests": "Of 464 species that were searched again with twice the starts, 13 came out over 14 kJ/mol lower with outer waters, which is 2.5 powers of ten in a constant, and 13 as much higher. The largest fall was 25 kJ/mol. Of 925 searches of outer waters on ions that had several, 1 ended over 25 kJ/mol above their middle one, or the lower of two. Such a stray is left out, but wouldn't be noticed in a complex with a ligand, which nearly always has only one. In 189 reactions with no outer waters, ωB97M-V/def2-QZVPPD was 2.9 kJ/mol from the main method on average (4.2% of their free energies' mean size). In 189 reactions with no outer waters, ωB97M-V by Psi4 was 0.9 kJ/mol from the main method on average (1.3% of their free energies' mean size).", "runs": "The runs below include those on rival forms, whose warnings needn't apply to the forms that are used."}, "results": [{"model": "with 12 outer waters", "equation": "[Ce(C₃H₂O₄)₂(H₂O)₄]⁻ ⇌ [Ce(C₃H₂O₄)₂(OH)(H₂O)₂]²⁻ + H₂O + H⁺", "known_error": "Against 183 pKa values of complexes and oxoacids that were measured, or follow from measured constants, ωB97M-V's values with 12 outer waters were 1.6 powers of ten off on average (26% of their mean size), with a mean error of −0.3. The other methods' average misses were: PBE0-D3(BJ) 2.2, r²SCAN-D4 2.6, CCSD(T) 2.1 (on 81). Between like-charged cases that differ only in the ion or the ligand, the 1548 changes were off by 55% of their measured mean size, and 90% of the 1221 of a power of ten or more had the right sign. Within one oxidation state, the 563 changes were off by 80% of their measured mean size, and 85% of the 362 of a power of ten or more had the right sign. The check of ωB97M-V, whose marks were 2 powers of ten, 50% and 85%, was missed. For the 29 with this case's charges, the mean error was +0.0, with a standard deviation of 1.6. Too few have this ion or this ligand to give an error for those.", "scatter": "Independent searches of one solute's outer waters scatter by about 6 kJ/mol, which here is a standard deviation of about 1.4 in the value.", "pKa": {"ωB97M-V": 13.6, "PBE0-D3(BJ)": 10.4, "r²SCAN-D4": 10.5}, "agreement": "The 3 methods agree in sign, and span 3.2, or 24% of ωB97M-V's value. They share the structures and the model of the water, whose errors aren't in that spread."}, {"model": "with no outer waters", "equation": "[Ce(C₃H₂O₄)₂(H₂O)₄]⁻ ⇌ [Ce(C₃H₂O₄)₂(OH)(H₂O)₂]²⁻ + H₂O + H⁺", "known_error": "Against 184 pKa values of complexes and oxoacids that were measured, or follow from measured constants, ωB97M-V's values with no outer waters were 3.7 powers of ten off on average (61% of their mean size), with a mean error of −1.6. The other methods' average misses were: PBE0-D3(BJ) 3.7, r²SCAN-D4 3.6, LC-ωPBE-D3(BJ) 3.8, CCSD(T) 4.3 (on 98). Between like-charged cases that differ only in the ion or the ligand, the 1583 changes were off by 91% of their measured mean size, and 87% of the 1256 of a power of ten or more had the right sign. Within one oxidation state, the 564 changes were off by 118% of their measured mean size, and 85% of the 363 of a power of ten or more had the right sign. The check of ωB97M-V, whose marks were 2 powers of ten, 50% and 85%, was missed. For the 29 with this case's charges, the mean error was +2.8, with a standard deviation of 2.9. Too few have this ion or this ligand to give an error for those.", "pKa": {"ωB97M-V": 12.0, "PBE0-D3(BJ)": 14.2, "r²SCAN-D4": 13.1, "LC-ωPBE-D3(BJ)": 14.2}, "agreement": "The 4 methods agree in sign, and span 2.2, or 18% of ωB97M-V's value. They share the structures and the model of the water, whose errors aren't in that spread.", "in_another_continuum": {"ωB97M-V in C-PCM": 10.5}}], "free_energy's_parts_kJ_per_mol": {"ωB97M-V energy in a vacuum": 1616.6, "ωB97M-V SMD solvation": -362.5, "the protons' cited hydration": -1112.5, "B3LYP-D4 nuclear motion, with spin and symmetry": -73.4, "total with no outer waters": 68.2, "ωB97M-V change to the model with outer waters": 9.4, "total with 12 outer waters": 77.7}, "species": [{"species": "[Ce(C₃H₂O₄)₂(H₂O)₄]⁻", "spin": "doublet", "spins_tried": ["doublet"], "ωB97M-V_⟨S²⟩": 0.75, "coordination_number": 8, "shape": "square antiprismatic", "bonds_to_the_centre": [{"donor": "carboxyl O of C₃H₂O₄", "B3LYP-D4_lengths_Å": [2.419, 2.428, 2.432, 2.471], "ωB97M-V_bond_orders": [0.45, 0.45, 0.45, 0.4]}, {"donor": "H₂O", "B3LYP-D4_lengths_Å": [2.624, 2.626, 2.677, 2.737], "ωB97M-V_bond_orders": [0.27, 0.27, 0.24, 0.21]}], "ωB97M-V_charges_e": {"Ce": 1.39, "C₃H₂O₄, on average": -1.46, "H₂O, on average": 0.13}, "ωB97M-V_spin_on_the_centre": 1.0, "most_positive_proton": {"on": "O", "ωB97M-V_charge_e": 0.426, "B3LYP-D4_bond_length_Å": 0.971}, "ωB97M-V_levels_eV": {"highest filled": -8.351, "lowest empty": 0.499}, "ωB97M-V_dipole_D": 25.69, "ωB97M-V_SMD_solvation_energy_kJ_per_mol": -482.4, "B3LYP-D4_zero_point_energy_kJ_per_mol": 526.2, "symmetry_number": 1.0, "searched": {"relaxations by the learned potential": 1064, "constitutions ranked by DFT": 126, "forms that DFT began to relax": 31}, "other_forms": [{"form": "[Ce(C₃H₂O₄)₂(H₂O)₃]⁻", "spin": "doublet", "shape": "pentagonal bipyramidal", "donors": {"carboxyl O of C₃H₂O₄": 4, "H₂O": 3}, "free_energy_above_it_with_no_outer_waters_kJ_per_mol": {"ωB97M-V": 4.6, "PBE0-D3(BJ)": -0.5, "r²SCAN-D4": 5.8, "LC-ωPBE-D3(BJ)": -1.2}}, {"form": "[Ce(C₃H₂O₄)₂(H₂O)₄]⁻", "spin": "doublet", "shape": "capped octahedral", "donors": {"carboxyl O of C₃H₂O₄": 3, "H₂O": 4}, "free_energy_above_it_with_no_outer_waters_kJ_per_mol": {"ωB97M-V": 18.1, "PBE0-D3(BJ)": 9.8, "r²SCAN-D4": 15.3, "LC-ωPBE-D3(BJ)": 13.7}}], "B3LYP-D4_harmonic_wavenumbers_cm⁻¹": "50i 40i 14 18 27 32 45 55 61 62 72 73 85 88 90 93 97 103 112 120 156 168 179 184 194 205 219 233 245 254 268 279 294 306 333 346 376 379 397 399 445 448 517 559 564 658 659 701 702 815 817 951 954 964 965 974 975 1156 1159 1282 1284 1343 1343 1404 1406 1427 1436 1562 1563 1564 1569 1580 1583 1592 1602 3056 3058 3156 3157 3673 3756 3757 3761 3818 3835 3836 3840", "B3LYP-D4_atoms_Å": "Ce 0.000 0.000 0.000; O -2.337 0.706 -0.388; C -2.867 1.587 -1.149; O -4.041 1.993 -1.022; C -2.008 2.149 -2.283; C -0.715 2.836 -1.831; O 0.035 2.209 -1.007; O -0.440 3.959 -2.300; H -1.702 1.296 -2.913; H -2.598 2.840 -2.894; O 4.074 -0.487 -2.052; C 2.880 -0.167 -1.878; O 2.315 -0.138 -0.730; C 2.041 0.237 -3.092; C 0.762 -0.581 -3.304; O -0.004 -0.764 -2.296; O 0.509 -1.008 -4.448; H 2.652 0.202 -4.000; H 1.717 1.279 -2.928; O -1.079 -2.391 -0.065; O -1.701 -0.244 2.130; O 1.225 -1.466 1.875; O 0.975 1.631 1.812; H -1.495 0.368 2.853; H 1.658 1.236 2.378; H 2.100 -1.749 1.564; H -1.797 -2.512 0.577; H -1.479 -2.577 -0.930; H 1.392 2.415 1.421; H 0.763 -2.288 2.102; H -2.413 0.189 1.624", "its_clusters_with_outer_waters": [{"hydrogen_bonds_given_to_the_outer_waters": 6, "hydrogen_bonds_taken_from_them": 12, "ωB97M-V_charge_on_them_e": -0.31, "B3LYP-D4_bonds_to_the_centre_Å": {"carboxyl O of C₃H₂O₄": [2.452, 2.468, 2.469, 2.502], "H₂O": [2.611, 2.617, 2.647, 2.662]}, "ωB97M-V_chemical_potential_less_that_with_no_outer_waters_kJ_per_mol": -29.1}], "the_first_cluster's_B3LYP-D4_atoms_Å": "Ce 0.000 0.000 0.000; O -1.960 1.301 -0.690; C -2.028 2.560 -0.842; O -2.817 3.289 -0.184; C -1.073 3.202 -1.833; C 0.352 3.290 -1.273; O 0.772 2.310 -0.571; O 1.043 4.295 -1.539; H -1.013 2.565 -2.730; H -1.414 4.200 -2.126; O 4.401 0.286 -0.596; C 3.272 -0.108 -1.003; O 2.390 -0.574 -0.228; C 2.959 0.012 -2.493; C 1.660 -0.687 -2.870; O 0.583 -0.201 -2.391; O 1.697 -1.709 -3.596; H 3.809 -0.378 -3.070; H 2.869 1.089 -2.710; O 0.554 -2.181 1.325; O -1.730 -0.322 1.977; O 2.415 -1.207 3.047; O 1.130 1.025 2.126; H -1.349 -0.434 2.881; H 1.542 0.266 2.604; H 3.326 -1.011 2.698; H 1.248 -1.944 1.992; H -0.215 -2.483 1.833; H 1.890 1.573 1.810; H 2.523 -1.488 3.968; H -2.293 0.485 2.049; O -1.716 -1.706 -1.111; H -2.329 -1.207 -1.671; H -1.226 -2.327 -1.727; O 4.826 -0.559 1.990; H 4.676 -0.219 1.071; H 5.224 0.182 2.471; O -0.752 -0.339 4.564; H -0.746 0.646 4.495; H -1.446 -0.544 5.208; O -2.837 -2.769 1.146; H -2.539 -2.511 0.243; H -2.544 -1.988 1.662; O -3.032 2.100 2.262; H -3.065 2.550 1.379; H -3.918 2.190 2.644; O -1.594 -5.216 1.149; H -2.027 -4.332 1.257; H -1.357 -5.492 2.047; O 6.209 1.434 -2.304; H 6.900 1.787 -1.726; H 5.556 1.017 -1.689; O 0.690 -4.478 -0.278; H 0.842 -3.649 0.224; H -0.102 -4.850 0.176; O 3.057 2.560 0.890; H 2.321 2.574 0.228; H 3.696 1.922 0.524; O -0.300 -3.396 -2.614; H 0.127 -3.839 -1.839; H 0.401 -2.832 -3.019; O -2.709 6.010 -0.270; H -2.757 5.019 -0.275; H -3.491 6.300 -0.764; O -0.335 6.734 -1.606; H -1.174 6.500 -1.150; H 0.161 5.886 -1.639; O -0.660 2.323 3.794; H -1.498 2.343 3.283; H 0.005 1.968 3.160"}, {"species": "[Ce(C₃H₂O₄)₂(OH)(H₂O)₂]²⁻", "spin": "doublet", "spins_tried": ["doublet"], "ωB97M-V_⟨S²⟩": 0.751, "coordination_number": 7, "shape": "distorted pentagonal bipyramidal", "opposite_each_other": ["OH and carboxyl O of C₃H₂O₄"], "bonds_to_the_centre": [{"donor": "carboxyl O of C₃H₂O₄", "B3LYP-D4_lengths_Å": [2.456, 2.476, 2.494, 2.511], "ωB97M-V_bond_orders": [0.42, 0.4, 0.38, 0.36]}, {"donor": "OH", "B3LYP-D4_lengths_Å": [2.234], "ωB97M-V_bond_orders": [0.86]}, {"donor": "H₂O", "B3LYP-D4_lengths_Å": [2.647, 2.712], "ωB97M-V_bond_orders": [0.25, 0.23]}], "ωB97M-V_charges_e": {"Ce": 1.29, "C₃H₂O₄, on average": -1.5, "H₂O, on average": 0.11, "OH": -0.51}, "ωB97M-V_spin_on_the_centre": 1.01, "most_positive_proton": {"on": "O", "ωB97M-V_charge_e": 0.424, "B3LYP-D4_bond_length_Å": 0.97}, "ωB97M-V_levels_eV": {"highest filled": -7.993, "lowest empty": 0.608}, "ωB97M-V_dipole_D": 16.94, "ωB97M-V_SMD_solvation_energy_kJ_per_mol": -814.1, "B3LYP-D4_zero_point_energy_kJ_per_mol": 433.5, "symmetry_number": 0.5, "searched": {"relaxations by the learned potential": 308, "constitutions ranked by DFT": 40, "forms that DFT began to relax": 16}, "other_forms": [{"form": "[Ce(C₃H₂O₄)₂(OH)(H₂O)₃]²⁻", "spin": "doublet", "shape": "dodecahedral", "donors": {"carboxyl O of C₃H₂O₄": 4, "H₂O": 3, "OH": 1}, "free_energy_above_it_with_no_outer_waters_kJ_per_mol": {"ωB97M-V": 10.7, "PBE0-D3(BJ)": 10.3, "r²SCAN-D4": 8.9, "LC-ωPBE-D3(BJ)": 13.0}}, {"form": "[Ce(C₃H₂O₄)₂(OH)(H₂O)]²⁻", "spin": "doublet", "shape": "octahedral", "donors": {"carboxyl O of C₃H₂O₄": 4, "H₂O": 1, "OH": 1}, "free_energy_above_it_with_no_outer_waters_kJ_per_mol": {"ωB97M-V": -0.3, "PBE0-D3(BJ)": -8.1, "r²SCAN-D4": -2.0, "LC-ωPBE-D3(BJ)": -7.4}}], "B3LYP-D4_harmonic_wavenumbers_cm⁻¹": "13 22 31 36 48 48 62 65 69 80 88 96 104 116 122 149 164 167 171 179 193 212 220 241 243 261 288 307 383 390 398 401 408 444 452 568 577 625 658 670 700 720 817 820 929 953 959 968 975 976 1150 1165 1266 1276 1344 1350 1407 1409 1435 1448 1560 1561 1578 1582 1585 1594 3057 3067 3137 3157 3494 3752 3814 3833 3866", "B3LYP-D4_atoms_Å": "Ce 0.000 0.000 0.000; O -1.358 -0.763 -1.969; C -2.278 -1.615 -2.198; O -3.146 -1.493 -3.088; C -2.334 -2.873 -1.310; C -1.047 -3.062 -0.526; O -0.189 -3.885 -0.930; O -0.862 -2.291 0.476; H -3.177 -2.731 -0.615; H -2.551 -3.743 -1.944; O -2.090 0.536 1.174; C -3.067 1.316 0.917; O -4.057 1.462 1.667; C -3.022 2.097 -0.401; C -1.755 2.938 -0.587; O -0.633 2.328 -0.557; O -1.872 4.169 -0.771; H -3.910 2.732 -0.489; H -3.036 1.351 -1.214; O 1.646 1.034 -1.797; O 1.776 -1.838 -0.908; O 1.333 0.353 1.757; H 2.591 0.925 -1.604; H 1.493 1.993 -1.789; H 2.045 -1.666 -1.823; H 1.276 -2.684 -0.944; H 1.900 0.395 2.535", "forms_compared_with_outer_waters": {"about": "Each is from its own search, and as DFT left it. Their free energies are by ωB97M-V and the learned potential's vibrations, and are unsure by about 10 kJ/mol. ", "forms": [{"form": "[Ce(C₃H₂O₄)₂(OH)(H₂O)₂]²⁻", "spin": "doublet", "shape": "capped trigonal prismatic", "donors": {"carboxyl O of C₃H₂O₄": 4, "H₂O": 2, "OH": 1}, "free_energy_kJ_per_mol": 0}, {"form": "[Ce(C₃H₂O₄)₂(OH)(H₂O)₃]²⁻", "spin": "doublet", "shape": "dodecahedral", "donors": {"carboxyl O of C₃H₂O₄": 4, "H₂O": 3, "OH": 1}, "free_energy_kJ_per_mol": 2}, {"form": "[Ce(C₃H₂O₄)₂(OH)(H₂O)₃]²⁻", "spin": "doublet", "shape": "square antiprismatic", "donors": {"carboxyl O of C₃H₂O₄": 4, "H₂O": 3, "OH": 1}, "free_energy_kJ_per_mol": 5}]}, "its_clusters_with_outer_waters": [{"hydrogen_bonds_given_to_the_outer_waters": 4, "hydrogen_bonds_taken_from_them": 10, "ωB97M-V_charge_on_them_e": -0.58, "B3LYP-D4_bonds_to_the_centre_Å": {"carboxyl O of C₃H₂O₄": [2.433, 2.476, 2.503, 2.513], "OH": [2.361], "H₂O": [2.611, 2.645]}, "ωB97M-V_chemical_potential_less_that_with_no_outer_waters_kJ_per_mol": -35.7}], "the_first_cluster's_B3LYP-D4_atoms_Å": "Ce 0.000 0.000 0.000; O -1.780 -0.531 -1.638; C -2.773 -1.317 -1.637; O -3.654 -1.320 -2.538; C -2.949 -2.282 -0.466; C -1.701 -3.068 -0.077; O -1.747 -4.320 -0.081; O -0.664 -2.409 0.264; H -3.216 -1.658 0.403; H -3.780 -2.963 -0.666; O -1.642 0.065 1.795; C -2.725 0.701 1.998; O -3.362 0.651 3.077; C -3.308 1.529 0.855; C -2.375 2.520 0.160; O -1.135 2.230 0.051; O -2.878 3.567 -0.305; H -4.207 2.057 1.191; H -3.621 0.813 0.075; O 1.829 1.597 -1.049; O 1.343 -1.441 -1.714; O 1.699 -0.484 1.566; H 2.635 1.415 -0.509; H 1.575 2.541 -0.892; H 2.326 -1.322 -1.781; H 1.200 -2.378 -1.512; H 1.755 -1.425 1.804; O 3.826 0.485 0.451; H 3.058 0.068 0.974; H 4.437 0.870 1.095; O 0.699 4.047 -0.703; H 0.961 4.558 0.077; H -0.073 3.496 -0.407; O -4.012 1.098 -3.742; H -4.640 0.947 -4.464; H -3.859 0.201 -3.345; O 0.968 -3.283 2.232; H 0.365 -3.100 1.468; H 1.135 -4.237 2.217; O 1.071 0.581 3.893; H 1.350 0.225 2.991; H 1.897 0.786 4.354; O 0.060 -1.948 4.523; H 0.426 -1.045 4.376; H 0.352 -2.461 3.736; O 2.948 1.158 -3.533; H 3.491 1.923 -3.775; H 2.489 1.422 -2.699; O 4.004 -0.892 -1.940; H 3.816 -0.177 -2.590; H 4.097 -0.419 -1.082; O -4.984 -3.722 -3.078; H -4.538 -4.383 -2.503; H -4.538 -2.871 -2.868; O -5.114 2.946 -1.934; H -4.720 2.287 -2.549; H -4.379 3.197 -1.337; O -3.731 -5.623 -1.406; H -3.008 -5.153 -0.913; H -3.278 -6.310 -1.918; O -2.701 -1.536 4.670; H -2.888 -0.750 4.104; H -1.732 -1.687 4.582"}], "run_times": ["a search by a learned potential (OrbMol-v2, with a cheap continuum), with single points by B3LYP-D4 in C-PCM water in PySCF (37 atoms): 2,861 s on 16 vCPUs (AMD EPYC).", "relaxation of the likeliest forms by B3LYP-D4 in C-PCM water, in PySCF, 6 runs (33 to 40 atoms): 3,671 to 6,402 s each on 32 vCPUs (AMD EPYC, Intel Xeon).", "a search by a learned potential (OrbMol-v2, with a cheap continuum), with single points and forces by B3LYP-D4 in C-PCM water in PySCF, 2 runs (39 to 40 atoms): 4,743 to 5,045 s each on 16 vCPUs (AMD EPYC, Intel Xeon).", "a search by a learned potential, with no result as it passed its time limit: 5,404 s on 16 vCPUs (AMD EPYC).", "a search by a learned potential (OrbMol-v2, with a cheap continuum), with single points and forces by B3LYP-D4 in C-PCM water in PySCF (40 atoms): 4,118 s on 32 vCPUs (AMD EPYC).", "relaxation of the likeliest forms by B3LYP-D4 in C-PCM water, in PySCF (25 atoms): 1,218 s on 16 vCPUs (AMD EPYC).", "a search by a learned potential (OrbMol-v2, with a cheap continuum and a closed-shell stand-in for the centre), with single points by B3LYP-D4 in C-PCM water in PySCF (37 atoms): 4,169 s on 16 vCPUs (AMD EPYC).", "a search by a learned potential (OrbMol-v2, with a cheap continuum and a closed-shell stand-in for the centre), with single points and forces by B3LYP-D4 in C-PCM water in PySCF, 2 runs (39 to 40 atoms): 3,844 to 4,456 s each on 16 vCPUs (AMD EPYC).", "a search by a learned potential (OrbMol-v2, with a cheap continuum), with single points by B3LYP-D4 in C-PCM water in PySCF (3 atoms): 18 s on 8 vCPUs (AMD EPYC).", "relaxation of the likeliest forms by B3LYP-D4 in C-PCM water, in PySCF (3 atoms): 17 s on 4 vCPUs (AMD EPYC).", "vibrations by B3LYP-D4 in C-PCM water, in PySCF (3 atoms): 5 s on 4 vCPUs (AMD EPYC).", "def2-TZVPD single points in PySCF, in four functionals in SMD water, and in ωB97M-V also in C-PCM and a vacuum (3 atoms): 11 s on 4 vCPUs (AMD EPYC).", "def2-TZVPD single points in PySCF, in four functionals in SMD water, and in ωB97M-V also in C-PCM and a vacuum, 10 runs (30 to 40 atoms): 1,293 to 2,359 s each on 16 vCPUs (AMD EPYC, Intel Xeon).", "def2-TZVPD single points in PySCF, in four functionals in SMD water, and in ωB97M-V also in C-PCM and a vacuum, 6 runs (21 to 28 atoms): 1,183 to 2,320 s each on 8 vCPUs (AMD EPYC, Intel Xeon).", "vibrations by B3LYP-D4 in C-PCM water, in PySCF, 10 runs (24 to 31 atoms): 772 to 2,194 s each on 32 vCPUs (AMD EPYC, Intel Xeon).", "a search for forms with more bound waters by a learned potential (OrbMol-v2, with a cheap continuum), with single points by B3LYP-D4 in C-PCM water in PySCF, 2 runs (33 to 34 atoms): 405 to 565 s each on 16 vCPUs (AMD EPYC, Intel Xeon).", "a search of outer waters by a learned potential (OrbMol-v2, with a cheap continuum), 5 runs (63 to 70 atoms): 872 to 1,809 s each on 32 vCPUs (AMD EPYC, Intel Xeon).", "relaxation with outer waters by B3LYP-D4 in C-PCM water, in PySCF, 10 runs (63 to 70 atoms): 2,657 to 12,169 s each on 32 vCPUs (AMD EPYC, Intel Xeon).", "a search of outer waters by a learned potential (OrbMol-v2, with a cheap continuum), with a closed-shell stand-in for the centre, 5 runs (63 to 70 atoms): 1,392 to 2,900 s each on 32 vCPUs (AMD EPYC, Intel Xeon).", "def2-TZVPD single points in PySCF, in three functionals in SMD water, 5 runs (63 to 70 atoms): 1,855 to 2,903 s each on 60 vCPUs (AMD EPYC, Intel Xeon).", "vibrations with outer waters by B3LYP-D4 in C-PCM water, in PySCF, 18 runs (63 to 70 atoms): 3,117 to 7,052 s each on 32 vCPUs (AMD EPYC, Intel Xeon)."]}